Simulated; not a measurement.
{"series": "Core levels after adsorption of Ta(NMe2)5 on amorphous SiO₂", "what_changes": "how the surface is ended", "about": "These values are gathered from the members' own records, and the series may have further members that aren't given here. A pair of members is compared in the methods that have both. The methods disagree on it if two put it in opposite orders, each by more than any stated margin, and it's otherwise too close to tell if one is within that margin. Signs are counted likewise. A percentage is null where the mean size is within the margin. Agreement between methods doesn't show that they're right.", "quantities": [{"quantity": "Ta 4f7/2 binding energy from the clean face's vacuum level, in eV", "methods_and_checks": ["Plane-wave PAW DFT in VASP 6.6.1, as the difference of total energies with and without a core hole, corrected on a surface for the hole's periodic images. Each functional takes the same structure, which r²SCAN+rVV10 in our DFT code relaxed, mostly from a learned potential's proposal. Each element's binding energies are tied to one measured line, so the functionals' agreement on their size shows little, and it's their changes between members that test them. The runs have a frozen core, and on our test molecules r²SCAN's 2p shifts of Al, Si, P and S were on average 6 to 7% larger than all-electron PySCF's, by up to 0.6 eV, and some metals' were off by as large a share or more. A small shift whose initial- and final-state parts nearly cancel can be off by a larger one. A member with unlike atoms of an element gives the sort that its note names. Unless the quantity names an element, that atom can be of another element from one member to the next, as the one that binds comes first. Outside metals each face has its own zero, its vacuum level, so a change of binding energy between faces includes that of their potentials, and spectra wouldn't show it as it stands. Members can differ in their site and coverage, and their own records have the known errors."], "members": [{"member": "amorphous SiO₂ with 4.1 OH per nm²", "note": "4f7/2 of Ta in Ta(NMe2)5 (which has no bond to the surface), bonded to 5 N; its sort is unchecked against measurements", "r²SCAN": 29.46, "HSE06": 29.4, "PBEsol": 28.94}, {"member": "dried amorphous SiO₂, with strained, exposed Si and 1.4 free OH per nm²", "note": "4f7/2 of Ta in Ta(NMe2)5, bonded to 5 N, and to O of the surface; its sort is unchecked against measurements", "r²SCAN": 31.36, "HSE06": 31.37, "PBEsol": 30.78}], "agreement": {"margin": 0.1, "all methods": {"on_each_member's_sign": {"agree": 2, "disagree": 0}, "on_each_pair's_order": {"agree": 1, "disagree": 0}}, "HSE06 against r²SCAN": {"on_each_member's_sign": {"agree": 2, "disagree": 0}, "on_each_pair's_order": {"agree": 1, "disagree": 0}, "mean_difference": -0.025, "mean_absolute_difference_as_percent_of_the_mean_size": 0.1, "mean_absolute_difference_in_changes_between_members_as_percent_of_their_mean_size": 3.7}, "PBEsol against r²SCAN": {"on_each_member's_sign": {"agree": 2, "disagree": 0}, "on_each_pair's_order": {"agree": 1, "disagree": 0}, "mean_difference": -0.55, "mean_absolute_difference_as_percent_of_the_mean_size": 1.8, "mean_absolute_difference_in_changes_between_members_as_percent_of_their_mean_size": 3.2}}}, {"quantity": "shift from free Ta(NMe2)5's Ta bonded to 5 N, in eV", "methods_and_checks": ["Plane-wave PAW DFT in VASP 6.6.1, as the difference of total energies with and without a core hole, corrected on a surface for the hole's periodic images. Each functional takes the same structure, which r²SCAN+rVV10 in our DFT code relaxed, mostly from a learned potential's proposal. Each element's binding energies are tied to one measured line, so the functionals' agreement on their size shows little, and it's their changes between members that test them. The runs have a frozen core, and on our test molecules r²SCAN's 2p shifts of Al, Si, P and S were on average 6 to 7% larger than all-electron PySCF's, by up to 0.6 eV, and some metals' were off by as large a share or more. A small shift whose initial- and final-state parts nearly cancel can be off by a larger one. A member with unlike atoms of an element gives the sort that its note names. Unless the quantity names an element, that atom can be of another element from one member to the next, as the one that binds comes first. Outside metals each face has its own zero, its vacuum level, so a change of binding energy between faces includes that of their potentials, and spectra wouldn't show it as it stands. Members can differ in their site and coverage, and their own records have the known errors."], "members": [{"member": "amorphous SiO₂ with 4.1 OH per nm²", "note": "4f7/2 of Ta in Ta(NMe2)5 (which has no bond to the surface), bonded to 5 N; counted from free Ta(NMe2)5's Ta bonded to 5 N; its sort is unchecked against measurements", "r²SCAN": 0.08, "HSE06": 0.06, "PBEsol": 0.04}, {"member": "dried amorphous SiO₂, with strained, exposed Si and 1.4 free OH per nm²", "note": "4f7/2 of Ta in Ta(NMe2)5, bonded to 5 N, and to O of the surface; counted from free Ta(NMe2)5's Ta bonded to 5 N; its sort is unchecked against measurements", "r²SCAN": 1.98, "HSE06": 2.03, "PBEsol": 1.88}], "agreement": {"margin": 0.1, "all methods": {"on_each_member's_sign": {"agree": 1, "disagree": 0, "too_close_to_tell": 1}, "on_each_pair's_order": {"agree": 1, "disagree": 0}}, "HSE06 against r²SCAN": {"on_each_member's_sign": {"agree": 1, "disagree": 0, "too_close_to_tell": 1}, "on_each_pair's_order": {"agree": 1, "disagree": 0}, "mean_difference": 0.015, "mean_absolute_difference_as_percent_of_the_mean_size": 3.4, "mean_absolute_difference_in_changes_between_members_as_percent_of_their_mean_size": 3.7}, "PBEsol against r²SCAN": {"on_each_member's_sign": {"agree": 1, "disagree": 0, "too_close_to_tell": 1}, "on_each_pair's_order": {"agree": 1, "disagree": 0}, "mean_difference": -0.07, "mean_absolute_difference_as_percent_of_the_mean_size": 6.8, "mean_absolute_difference_in_changes_between_members_as_percent_of_their_mean_size": 3.2}}}, {"quantity": "N 1s binding energy from the clean face's vacuum level, in eV", "methods_and_checks": ["Plane-wave PAW DFT in VASP 6.6.1, as the difference of total energies with and without a core hole, corrected on a surface for the hole's periodic images. Each functional takes the same structure, which r²SCAN+rVV10 in our DFT code relaxed, mostly from a learned potential's proposal. Each element's binding energies are tied to one measured line, so the functionals' agreement on their size shows little, and it's their changes between members that test them. The runs have a frozen core, and on our test molecules r²SCAN's 2p shifts of Al, Si, P and S were on average 6 to 7% larger than all-electron PySCF's, by up to 0.6 eV, and some metals' were off by as large a share or more. A small shift whose initial- and final-state parts nearly cancel can be off by a larger one. A member with unlike atoms of an element gives the sort that its note names. Unless the quantity names an element, that atom can be of another element from one member to the next, as the one that binds comes first. Outside metals each face has its own zero, its vacuum level, so a change of binding energy between faces includes that of their potentials, and spectra wouldn't show it as it stands. Members can differ in their site and coverage, and their own records have the known errors."], "members": [{"member": "amorphous SiO₂ with 4.1 OH per nm²", "note": "1s of N in Ta(NMe2)5 (which has no bond to the surface), bonded to 2 C and Ta; the mean of 4 at 402.75 and 1 at 403.70 in r²SCAN; its sort is unchecked against measurements", "r²SCAN": 402.94, "HSE06": 402.98, "PBEsol": 403.07}, {"member": "dried amorphous SiO₂, with strained, exposed Si and 1.4 free OH per nm²", "note": "1s of N in Ta(NMe2)5, bonded to 2 C and Ta, and to Si of the surface; its sort is unchecked against measurements", "r²SCAN": 404.47, "HSE06": 404.56, "PBEsol": 404.57}], "agreement": {"margin": 0.1, "all methods": {"on_each_member's_sign": {"agree": 2, "disagree": 0}, "on_each_pair's_order": {"agree": 1, "disagree": 0}}, "HSE06 against r²SCAN": {"on_each_member's_sign": {"agree": 2, "disagree": 0}, "on_each_pair's_order": {"agree": 1, "disagree": 0}, "mean_difference": 0.065, "mean_absolute_difference_as_percent_of_the_mean_size": 0.0, "mean_absolute_difference_in_changes_between_members_as_percent_of_their_mean_size": 3.3}, "PBEsol against r²SCAN": {"on_each_member's_sign": {"agree": 2, "disagree": 0}, "on_each_pair's_order": {"agree": 1, "disagree": 0}, "mean_difference": 0.115, "mean_absolute_difference_as_percent_of_the_mean_size": 0.0, "mean_absolute_difference_in_changes_between_members_as_percent_of_their_mean_size": 2.0}}}, {"quantity": "shift from free Ta(NMe2)5's N bonded to 2 C and Ta, in eV", "methods_and_checks": ["Plane-wave PAW DFT in VASP 6.6.1, as the difference of total energies with and without a core hole, corrected on a surface for the hole's periodic images. Each functional takes the same structure, which r²SCAN+rVV10 in our DFT code relaxed, mostly from a learned potential's proposal. Each element's binding energies are tied to one measured line, so the functionals' agreement on their size shows little, and it's their changes between members that test them. The runs have a frozen core, and on our test molecules r²SCAN's 2p shifts of Al, Si, P and S were on average 6 to 7% larger than all-electron PySCF's, by up to 0.6 eV, and some metals' were off by as large a share or more. A small shift whose initial- and final-state parts nearly cancel can be off by a larger one. A member with unlike atoms of an element gives the sort that its note names. Unless the quantity names an element, that atom can be of another element from one member to the next, as the one that binds comes first. Outside metals each face has its own zero, its vacuum level, so a change of binding energy between faces includes that of their potentials, and spectra wouldn't show it as it stands. Members can differ in their site and coverage, and their own records have the known errors."], "members": [{"member": "amorphous SiO₂ with 4.1 OH per nm²", "note": "1s of N in Ta(NMe2)5 (which has no bond to the surface), bonded to 2 C and Ta; the mean of 4 at -0.03 and 1 at 0.38 in r²SCAN; counted from free Ta(NMe2)5's N bonded to 2 C and Ta (the mean of 4 such atoms, at 402.77 eV in r²SCAN, which lie from 402.74 to 402.81) and free Ta(NMe2)5's N bonded to 2 C and Ta (the one at 403.32 eV in r²SCAN, 1.45, 1.45 and 1.98 Å from its heavy neighbours); its sort is unchecked against measurements", "r²SCAN": 0.06, "HSE06": 0.03, "PBEsol": 0.02}, {"member": "dried amorphous SiO₂, with strained, exposed Si and 1.4 free OH per nm²", "note": "1s of N in Ta(NMe2)5, bonded to 2 C and Ta, and to Si of the surface; counted from free Ta(NMe2)5's N bonded to 2 C and Ta (the mean of 5 such atoms, at 402.88 eV in r²SCAN, which lie from 402.74 to 403.32); its sort is unchecked against measurements", "r²SCAN": 1.58, "HSE06": 1.62, "PBEsol": 1.52}], "agreement": {"margin": 0.1, "all methods": {"on_each_member's_sign": {"agree": 1, "disagree": 0, "too_close_to_tell": 1}, "on_each_pair's_order": {"agree": 1, "disagree": 0}}, "HSE06 against r²SCAN": {"on_each_member's_sign": {"agree": 1, "disagree": 0, "too_close_to_tell": 1}, "on_each_pair's_order": {"agree": 1, "disagree": 0}, "mean_difference": 0.005, "mean_absolute_difference_as_percent_of_the_mean_size": 4.3, "mean_absolute_difference_in_changes_between_members_as_percent_of_their_mean_size": 4.6}, "PBEsol against r²SCAN": {"on_each_member's_sign": {"agree": 1, "disagree": 0, "too_close_to_tell": 1}, "on_each_pair's_order": {"agree": 1, "disagree": 0}, "mean_difference": -0.05, "mean_absolute_difference_as_percent_of_the_mean_size": 6.1, "mean_absolute_difference_in_changes_between_members_as_percent_of_their_mean_size": 1.3}}}, {"quantity": "C 1s binding energy from the clean face's vacuum level, in eV", "methods_and_checks": ["Plane-wave PAW DFT in VASP 6.6.1, as the difference of total energies with and without a core hole, corrected on a surface for the hole's periodic images. Each functional takes the same structure, which r²SCAN+rVV10 in our DFT code relaxed, mostly from a learned potential's proposal. Each element's binding energies are tied to one measured line, so the functionals' agreement on their size shows little, and it's their changes between members that test them. The runs have a frozen core, and on our test molecules r²SCAN's 2p shifts of Al, Si, P and S were on average 6 to 7% larger than all-electron PySCF's, by up to 0.6 eV, and some metals' were off by as large a share or more. A small shift whose initial- and final-state parts nearly cancel can be off by a larger one. A member with unlike atoms of an element gives the sort that its note names. Unless the quantity names an element, that atom can be of another element from one member to the next, as the one that binds comes first. Outside metals each face has its own zero, its vacuum level, so a change of binding energy between faces includes that of their potentials, and spectra wouldn't show it as it stands. Members can differ in their site and coverage, and their own records have the known errors."], "members": [{"member": "amorphous SiO₂ with 4.1 OH per nm²", "note": "1s of C in Ta(NMe2)5 (which has no bond to the surface), bonded to 3 H and N; its sort is unchecked against measurements", "r²SCAN": 290.55, "HSE06": 290.56, "PBEsol": 290.49}, {"member": "dried amorphous SiO₂, with strained, exposed Si and 1.4 free OH per nm²", "note": "1s of C in Ta(NMe2)5, bonded to 3 H and N; its sort is unchecked against measurements", "r²SCAN": 291.71, "HSE06": 291.76, "PBEsol": 291.64}], "agreement": {"margin": 0.1, "all methods": {"on_each_member's_sign": {"agree": 2, "disagree": 0}, "on_each_pair's_order": {"agree": 1, "disagree": 0}}, "HSE06 against r²SCAN": {"on_each_member's_sign": {"agree": 2, "disagree": 0}, "on_each_pair's_order": {"agree": 1, "disagree": 0}, "mean_difference": 0.03, "mean_absolute_difference_as_percent_of_the_mean_size": 0.0, "mean_absolute_difference_in_changes_between_members_as_percent_of_their_mean_size": 3.4}, "PBEsol against r²SCAN": {"on_each_member's_sign": {"agree": 2, "disagree": 0}, "on_each_pair's_order": {"agree": 1, "disagree": 0}, "mean_difference": -0.065, "mean_absolute_difference_as_percent_of_the_mean_size": 0.0, "mean_absolute_difference_in_changes_between_members_as_percent_of_their_mean_size": 0.9}}}, {"quantity": "shift from free Ta(NMe2)5's C bonded to 3 H and N, in eV", "methods_and_checks": ["Plane-wave PAW DFT in VASP 6.6.1, as the difference of total energies with and without a core hole, corrected on a surface for the hole's periodic images. Each functional takes the same structure, which r²SCAN+rVV10 in our DFT code relaxed, mostly from a learned potential's proposal. Each element's binding energies are tied to one measured line, so the functionals' agreement on their size shows little, and it's their changes between members that test them. The runs have a frozen core, and on our test molecules r²SCAN's 2p shifts of Al, Si, P and S were on average 6 to 7% larger than all-electron PySCF's, by up to 0.6 eV, and some metals' were off by as large a share or more. A small shift whose initial- and final-state parts nearly cancel can be off by a larger one. A member with unlike atoms of an element gives the sort that its note names. Unless the quantity names an element, that atom can be of another element from one member to the next, as the one that binds comes first. Outside metals each face has its own zero, its vacuum level, so a change of binding energy between faces includes that of their potentials, and spectra wouldn't show it as it stands. Members can differ in their site and coverage, and their own records have the known errors."], "members": [{"member": "amorphous SiO₂ with 4.1 OH per nm²", "note": "1s of C in Ta(NMe2)5 (which has no bond to the surface), bonded to 3 H and N; counted from free Ta(NMe2)5's C bonded to 3 H and N; its sort is unchecked against measurements. Of its like atoms that share a line, only the one with the hole gives the shift. They differ in the gas, so a step to another member can include a change of atom.", "r²SCAN": -0.05, "HSE06": -0.05, "PBEsol": -0.08}, {"member": "dried amorphous SiO₂, with strained, exposed Si and 1.4 free OH per nm²", "note": "1s of C in Ta(NMe2)5, bonded to 3 H and N; counted from free Ta(NMe2)5's C bonded to 3 H and N; its sort is unchecked against measurements", "r²SCAN": 1.04, "HSE06": 1.07, "PBEsol": 0.99}], "agreement": {"margin": 0.1, "all methods": {"on_each_member's_sign": {"agree": 1, "disagree": 0, "too_close_to_tell": 1}, "on_each_pair's_order": {"agree": 1, "disagree": 0}}, "HSE06 against r²SCAN": {"on_each_member's_sign": {"agree": 1, "disagree": 0, "too_close_to_tell": 1}, "on_each_pair's_order": {"agree": 1, "disagree": 0}, "mean_difference": 0.015, "mean_absolute_difference_as_percent_of_the_mean_size": 2.8, "mean_absolute_difference_in_changes_between_members_as_percent_of_their_mean_size": 2.8}, "PBEsol against r²SCAN": {"on_each_member's_sign": {"agree": 1, "disagree": 0, "too_close_to_tell": 1}, "on_each_pair's_order": {"agree": 1, "disagree": 0}, "mean_difference": -0.04, "mean_absolute_difference_as_percent_of_the_mean_size": 7.3, "mean_absolute_difference_in_changes_between_members_as_percent_of_their_mean_size": 1.8}}}]}